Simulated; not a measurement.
{"material": "amorphous SiO₂/largely crystalline HfO₂ with an oxide layer of 50% Lu and 50% Mo", "family": "dipole layers between amorphous silica and largely crystalline hafnia", "design": {"dopant": "Lu", "codopant": "Mo", "share": 50}, "added_cations_1e14_per_cm2": {"Lu": 3.63, "Mo": 3.63}, "method": "Learned potentials made this structure. NEP89 quenched the two films, and PET-MAD relaxed them, and then, with every mass set to 25 u, melted the middle of the stack at 5000 K, held it at 3200 K for 4.5 ps, cooled it to 1400 K in 9 ps and then to 100 K, and relaxed it. r²SCAN at 500 eV (PAW, Γ point, dipole correction) then relaxed it for up to 12 steps, towards 0.12 eV/Å. Atoms tagged 0 stayed where the potentials put them, and those tagged 2 moved as one body. The undoped stacks' and crystalline oxides' values were calculated beforehand in the DFT code, with the same PAW files. A threshold shift is the vacuum step of a blank, which is the same stack with a layer of HfO₂, less this stack's.", "check_against_measurements": "This method missed its check: for six elements, differences between mean shifts were 0.32 V off, where 0.25 was allowed and predicting no change gives 0.44. That supports a large change's direction, and not its size. The other quantities are unchecked. No measured shift was compared for Lu. No measured shift was compared for Mo.", "limits": "There is no silicon channel, gate metal or fixed charge, and the layer was put at the interface by hand. The potentials have no explicit long-range electrostatics. PET-MAD's energies favour large dipoles more than r²SCAN's do, so it probably exaggerates differences between layers. The slab's free faces can set its gap. The melt's height is fixed by an assumed volume for each oxide, which the added thickness mostly repeats.", "note": "This is one small glass. Its step scatters from glass to glass by 0.6 to 1.2 V, depending on the layer, so only the mean of many is a prediction. A state's shares are as the DFT code divides it among the atoms, and another division would give other shares.", "zero_of_the_shifts": "The blank only adds HfO₂ to HfO₂, which should shift nothing, yet its vacuum step lies 0.26 ± 0.05 V from that of the stack with no layer, for an unknown cause. So the zero of these shifts is unsure by about that much, and those from the blank were mostly more negative than the measured ones. This layer's mean shift is negative from the blank and positive from the stack with no layer, so the calculation doesn't show which way it moves a threshold.", "threshold_shift_of_all_cells_V": {"mean": -0.122, "standard_error": 0.081, "cells": 127, "mean_from_the_stack_with_no_layer": 0.147}, "r2SCAN": {"vacuum_step_hafnia_less_silica_eV": -1.79, "slab_gap_eV": 2.102, "highest_filled_state_shares": {"O": 0.89, "Si": 0.04, "Hf": 0.0, "Lu": 0.07, "Mo": 0.0}, "lowest_empty_state_shares": {"O": 0.36, "Si": 0.0, "Hf": 0.04, "Lu": 0.0, "Mo": 0.59}, "threshold_shift_V": -0.068, "largest_force_left_eV_per_angstrom": 0.154, "dopants": {"Lu": {"effective_coordination_number": 5.58, "oxygen_bond_angstrom": 2.211, "share_of_its_oxygens_on_Si": 0.7, "share_of_its_oxygens_on_Hf": 0.15}, "Mo": {"effective_coordination_number": 4.02, "oxygen_bond_angstrom": 1.798, "share_of_its_oxygens_on_Si": 0.12, "share_of_its_oxygens_on_Hf": 0.59}}, "Si_O_Si_bridges": 40, "oxygens_on_one_Si": 16, "O_O_bonds": 0}, "structure_from_the_learned_potentials": {"cell_angstrom": [10.5, 10.5, 30.0], "elements": "O O Si O Si O O O O O Si Si O O O O O O O Si O O Si O O O O O Si O O O O Si O Si O Si O O Si O O O Si O O O Si O Si Si Si Si Si O O O O O O O O O Si Si Si Si O Si O Si Hf O O O Hf Hf O O O O O O Hf Hf O O O O O O O O O O O O O O O Hf Hf O O Hf Hf O O Hf Hf O O O Hf O O Hf Hf Hf O Hf O O O O O Hf O O Hf Hf O Hf O O O O Hf Hf O O Hf Hf Lu O O O Mo O Mo O O O Mo O O O O O Lu O O O O O Lu Lu O Mo", "tags": "00010011011110000011101100110101000001010110010010111111110011111000000011221221212122212111122122222211211112222122112211212112221121111212111211111111111111111111111111", "positions_angstrom": [[3.497, 2.172, 6.339], [4.709, 10.22, 8.666], [0.591, 2.062, 8.7], [7.467, 2.587, 9.382], [2.102, 1.363, 6.349], [1.678, 7.81, 5.241], [0.713, 2.452, 10.28], [4.197, 4.85, 12.698], [9.574, 1.588, 8.357], [8.396, 0.472, 10.637], [6.899, 4.022, 9.789], [8.077, 5.216, 12.271], [5.55, 4.001, 10.684], [1.025, 2.388, 5.683], [9.637, 4.157, 6.432], [4.038, 8.484, 5.893], [7.383, 0.137, 8.308], [5.687, 0.768, 6.499], [4.632, 7.172, 14.115], [4.454, 5.094, 11.134], [10.32, 6.202, 10.415], [10.448, 8.305, 8.974], [4.634, 1.005, 9.658], [8.026, 4.701, 10.744], [1.365, 6.654, 7.621], [8.922, 6.267, 8.052], [8.108, 7.64, 10.121], [2.358, 7.744, 9.901], [2.509, 8.99, 5.999], [9.978, 2.33, 12.614], [2.26, 10.498, 5.474], [3.231, 5.22, 10.026], [4.19, 7.248, 8.269], [8.236, 1.189, 9.176], [9.948, 6.637, 5.706], [6.011, 10.142, 7.64], [7.526, 5.428, 6.012], [3.665, 6.8, 9.709], [5.747, 3.474, 6.413], [3.241, 0.977, 10.42], [4.978, 2.168, 6.953], [9.297, 8.335, 12.398], [9.434, 5.289, 13.062], [4.911, 2.234, 8.596], [9.001, 5.64, 6.56], [7.217, 6.638, 12.446], [5.216, 6.1, 6.373], [1.629, 1.094, 7.897], [0.8, 2.874, 11.849], [0.963, 3.523, 8.06], [2.127, 9.3, 13.773], [9.452, 7.052, 9.384], [2.367, 0.562, 11.719], [2.899, 3.648, 17.745], [7.887, 7.999, 11.691], [4.856, 6.705, 10.84], [9.514, 3.044, 15.921], [1.318, 4.33, 12.359], [6.573, 4.87, 8.466], [2.074, 9.091, 7.551], [6.813, 9.209, 11.813], [5.77, 0.945, 10.812], [4.674, 1.281, 17.188], [2.109, 2.031, 12.486], [7.016, 0.307, 11.596], [6.244, 4.941, 6.859], [4.938, 7.596, 6.901], [1.471, 7.997, 8.547], [6.199, 8.6, 7.173], [1.042, 6.544, 6.022], [1.518, 5.007, 5.738], [0.704, 3.779, 6.458], [9.761, 8.961, 20.65], [6.337, 2.187, 19.172], [6.329, 6.422, 22.944], [9.829, 3.899, 22.754], [6.266, 3.653, 20.601], [8.078, 5.307, 23.236], [8.074, 9.186, 24.69], [8.138, 10.296, 21.1], [6.328, 3.898, 22.752], [4.477, 2.431, 20.772], [2.828, 6.422, 22.946], [4.112, 1.896, 14.529], [4.578, 5.308, 23.236], [1.077, 0.06, 23.222], [8.081, 6.747, 24.756], [8.089, 2.562, 20.912], [9.827, 1.179, 22.936], [2.493, 3.29, 16.25], [1.22, 7.705, 20.612], [9.838, 10.248, 19.186], [1.62, 6.98, 18.013], [4.576, 9.187, 24.694], [4.578, 6.746, 24.759], [2.165, 5.762, 14.876], [6.325, 9.15, 22.74], [4.576, 3.933, 24.705], [9.828, 6.425, 22.934], [4.576, 1.491, 24.751], [9.828, 9.153, 22.738], [6.329, 7.897, 24.327], [5.624, 5.871, 17.622], [4.571, 4.92, 21.047], [2.828, 9.148, 22.74], [8.116, 6.28, 19.541], [9.859, 3.583, 20.626], [1.144, 2.504, 20.798], [6.284, 10.187, 19.179], [1.077, 5.307, 23.235], [9.828, 7.895, 24.321], [1.079, 3.934, 24.707], [1.077, 1.491, 24.753], [1.142, 5.107, 21.047], [2.828, 7.896, 24.327], [2.827, 1.174, 22.935], [8.088, 5.059, 21.126], [4.644, 1.006, 19.313], [9.828, 2.641, 24.334], [6.328, 2.64, 24.332], [2.813, 10.322, 19.156], [1.019, 1.004, 19.338], [8.076, 3.933, 24.708], [6.584, 5.907, 15.937], [2.826, 3.898, 22.751], [9.78, 7.454, 19.16], [6.783, 4.797, 18.917], [4.576, 0.058, 23.22], [1.073, 6.746, 24.756], [6.327, 1.174, 22.938], [8.038, 1.06, 19.477], [2.882, 3.729, 20.667], [8.077, 1.491, 24.755], [2.897, 9.006, 20.665], [1.032, 10.256, 21.083], [6.623, 2.543, 15.559], [4.401, 7.806, 20.341], [1.076, 9.186, 24.693], [5.821, 5.503, 14.142], [8.078, 0.061, 23.221], [4.574, 10.265, 21.097], [1.966, 7.747, 13.307], [6.152, 8.751, 20.527], [2.828, 2.64, 24.33], [0.555, 6.388, 12.304], [3.157, 10.106, 12.783], [9.221, 0.679, 14.88], [9.887, 5.056, 19.135], [3.201, 7.162, 15.159], [2.81, 2.367, 18.808], [4.92, 2.518, 15.938], [6.533, 7.317, 18.724], [9.802, 2.252, 19.08], [0.716, 0.945, 17.202], [0.862, 6.326, 19.369], [4.514, 4.03, 17.648], [0.959, 10.444, 11.328], [0.82, 10.102, 14.072], [2.252, 4.715, 18.835], [4.619, 4.33, 15.099], [8.363, 2.623, 14.018], [3.971, 6.851, 16.742], [2.821, 8.953, 15.285], [7.491, 1.01, 12.933], [7.113, 4.244, 13.203], [7.965, 7.785, 20.868], [2.762, 3.705, 14.034], [9.852, 10.457, 12.681], [8.206, 0.931, 17.393], [9.642, 1.366, 16.462]]}, "structure_after_r2SCAN": {"cell_angstrom": [10.5, 10.5, 30.0], "elements": "O O Si O Si O O O O O Si Si O O O O O O O Si O O Si O O O O O Si O O O O Si O Si O Si O O Si O O O Si O O O Si O Si Si Si Si Si O O O O O O O O O Si Si Si Si O Si O Si Hf O O O Hf Hf O O O O O O Hf Hf O O O O O O O O O O O O O O O Hf Hf O O Hf Hf O O Hf Hf O O O Hf O O Hf Hf Hf O Hf O O O O O Hf O O Hf Hf O Hf O O O O Hf Hf O O Hf Hf Lu O O O Mo O Mo O O O Mo O O O O O Lu O O O O O Lu Lu O Mo", "tags": "00010011011110000011101100110101000001010110010010111111110011111000000011221221212122212111122122222211211112222122112211212112221121111212111211111111111111111111111111", "positions_angstrom": [[3.497, 2.172, 6.339], [4.709, 10.22, 8.666], [0.591, 2.062, 8.7], [7.461, 2.578, 9.381], [2.102, 1.363, 6.349], [1.678, 7.81, 5.241], [0.699, 2.416, 10.27], [4.147, 4.772, 12.643], [9.574, 1.588, 8.357], [8.387, 0.466, 10.638], [6.89, 4.009, 9.778], [8.014, 5.171, 12.278], [5.536, 3.967, 10.661], [1.025, 2.388, 5.683], [9.637, 4.157, 6.432], [4.038, 8.484, 5.893], [7.383, 0.137, 8.308], [5.687, 0.768, 6.499], [4.55, 7.058, 14.151], [4.425, 5.052, 11.084], [10.282, 6.197, 10.442], [10.448, 8.305, 8.974], [4.623, 1.002, 9.65], [8.005, 4.682, 10.746], [1.365, 6.654, 7.621], [8.922, 6.267, 8.052], [8.099, 7.643, 10.113], [2.357, 7.73, 9.897], [2.509, 8.99, 5.999], [9.949, 2.261, 12.591], [2.26, 10.498, 5.474], [3.228, 5.184, 9.957], [4.19, 7.248, 8.269], [8.236, 1.189, 9.176], [9.948, 6.637, 5.706], [6.011, 10.142, 7.64], [7.526, 5.428, 6.012], [3.65, 6.777, 9.691], [5.747, 3.474, 6.413], [3.232, 0.977, 10.419], [4.978, 2.168, 6.953], [9.295, 8.252, 12.408], [9.359, 5.185, 13.1], [4.911, 2.234, 8.596], [9.001, 5.64, 6.56], [7.193, 6.607, 12.429], [5.216, 6.1, 6.373], [1.629, 1.094, 7.897], [0.756, 2.817, 11.826], [0.963, 3.523, 8.06], [2.127, 9.28, 13.794], [9.448, 7.054, 9.382], [2.35, 0.501, 11.692], [2.662, 3.199, 17.49], [7.875, 7.961, 11.687], [4.819, 6.668, 10.847], [9.354, 2.866, 16.013], [1.262, 4.272, 12.309], [6.573, 4.87, 8.466], [2.074, 9.091, 7.551], [6.848, 9.205, 11.838], [5.757, 0.918, 10.8], [4.506, 0.927, 16.898], [2.056, 1.961, 12.463], [7.003, 0.307, 11.595], [6.244, 4.941, 6.859], [4.938, 7.596, 6.901], [1.471, 7.997, 8.547], [6.199, 8.6, 7.173], [1.042, 6.544, 6.022], [1.518, 5.007, 5.738], [0.704, 3.779, 6.458], [9.418, 8.475, 20.418], [6.083, 1.727, 18.899], [6.053, 5.81, 22.698], [9.553, 3.287, 22.508], [5.993, 3.135, 20.343], [7.802, 4.695, 22.99], [7.798, 8.574, 24.444], [7.808, 9.733, 20.831], [6.052, 3.286, 22.506], [4.189, 1.889, 20.484], [2.552, 5.809, 22.7], [4.138, 1.809, 14.299], [4.302, 4.696, 22.99], [0.801, -0.553, 22.976], [7.805, 6.135, 24.51], [7.841, 2.009, 20.643], [9.551, 0.566, 22.69], [2.196, 3.02, 15.998], [1.468, 6.932, 19.839], [9.544, 9.768, 18.956], [0.858, 6.18, 17.239], [4.3, 8.575, 24.448], [4.302, 6.134, 24.513], [2.08, 5.648, 14.675], [6.049, 8.538, 22.494], [4.3, 3.321, 24.459], [9.552, 5.812, 22.688], [4.3, 0.879, 24.505], [9.552, 8.541, 22.492], [6.053, 7.284, 24.08], [5.356, 5.529, 17.447], [4.273, 4.36, 20.818], [2.552, 8.536, 22.494], [7.876, 5.776, 19.35], [9.621, 3.052, 20.372], [0.874, 1.874, 20.557], [6.026, 9.717, 18.901], [0.801, 4.695, 22.989], [9.552, 7.283, 24.075], [0.803, 3.321, 24.461], [0.801, 0.878, 24.507], [0.799, 4.466, 20.813], [2.552, 7.284, 24.081], [2.551, 0.562, 22.688], [7.836, 4.488, 20.882], [4.4, 0.514, 19.008], [9.552, 2.028, 24.088], [6.051, 2.028, 24.086], [2.588, 9.844, 18.911], [0.777, 0.441, 19.083], [7.8, 3.321, 24.462], [6.483, 5.713, 15.893], [2.55, 3.285, 22.505], [9.582, 6.936, 19.086], [6.455, 4.377, 18.73], [4.3, -0.554, 22.974], [0.797, 6.134, 24.51], [6.051, 0.562, 22.692], [7.75, 0.559, 19.194], [2.587, 3.201, 20.43], [7.801, 0.879, 24.508], [2.715, 8.476, 20.401], [0.775, 9.523, 20.8], [6.578, 2.372, 15.502], [4.228, 7.268, 20.124], [0.8, 8.574, 24.447], [5.697, 5.374, 14.109], [7.801, -0.551, 22.975], [4.347, 9.737, 20.839], [1.919, 7.721, 13.347], [5.935, 8.254, 20.272], [2.552, 2.028, 24.084], [0.484, 6.332, 12.355], [3.142, 10.04, 12.752], [9.157, 0.608, 14.774], [9.597, 4.512, 18.842], [3.064, 7.052, 15.108], [2.508, 1.928, 18.531], [4.87, 2.28, 15.797], [6.347, 6.908, 18.535], [9.562, 1.774, 18.761], [0.532, 0.522, 17.006], [0.618, 5.706, 18.831], [4.276, 3.563, 17.467], [0.947, 10.376, 11.292], [0.815, 10.087, 14.05], [2.049, 4.307, 18.574], [4.53, 4.189, 15.108], [8.362, 2.62, 14.01], [3.71, 6.611, 16.737], [2.818, 8.882, 15.275], [7.441, 1.046, 12.917], [7.039, 4.181, 13.171], [7.693, 7.225, 20.709], [2.704, 3.602, 13.937], [9.834, 10.405, 12.655], [7.951, 0.512, 17.143], [9.449, 1.147, 16.432]]}, "run_times": ["melt and quench of 2 cells with the learned potential PET-MAD, 64 runs (170 atoms): 2,502 to 6,261 s each on 4 vCPUs (AMD EPYC, Intel Xeon).", "r²SCAN relaxation, 128 runs (170 atoms): 121 to 1,230 s each on 16 vCPUs (AMD EPYC, Intel Xeon).", "HSE06 single point, 4 runs (170 atoms): 420 to 879 s each on 16 vCPUs (AMD EPYC)."]}